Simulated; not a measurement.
{"material": "amorphous Si₀.₈In₀.₂O₁.₉ on Si", "family": "amorphous insulators on silicon, germanium and other cubic channels", "design": {"channel": "Si", "host": "Si", "guest": "In", "share": 0.2, "nitrogen": 0}, "what": "band alignment of amorphous Si₀.₈In₀.₂O₁.₉ and Si(001), as the mean of 10 stacks", "method": "A stack is periodic, with two abrupt interfaces on Si(001), and has no native oxide, interlayer, hydrogen or fixed charge. The insulator has just enough extra anions to take the electrons of the faces' cut bonds. The insulator was melted and quenched between the faces by the learned potential PET-MAD, with every mass set to 25 u, under restraints that keep the channel whole, its back bonds free of anions, the anions apart and the film unpolarised. Then r²SCAN relaxed it for up to about eight steps at one k-point, with the channel's inner planes held, and lined up the two sides by the potentials at their atoms. The insulator's edges are medians over 6 cells of the glass alone, which PET-MAD quenched and r²SCAN relaxed. They are from PBE0 with 1/ε∞ of exact exchange, in one snapshot of PET-MAD's zero-point and 300 K vibrations. The channel's edges are HSE06's at r²SCAN's lattice, with the valence edge raised as spin–orbit coupling raises r²SCAN's. The code is our DFT code, but for the channel's lattice and spin–orbit shift and the glass's ε∞, which are VASP's. The optical permittivity is from r²SCAN in VASP.", "check_against_measurements": {"summary": "This method failed its check, against internal photoemission from one group on 12 channels and photoemission from seven groups on silicon. Between channels, a change in the insulator's conduction edge over the channel's valence edge was 0.68 eV off (root mean square), where 0.5 was allowed and predicting no change gives 0.70. A change of insulator was 0.69 eV off for electrons, against 0.64, and 0.87 for holes, against 0.92. Without silica, both were about twice as far off as predicting no change. Against internal photoemission, the conduction edges of insulators other than silica lay 0.5 eV too low on silicon, on average, and 0.5 eV too high on germanium. Barriers for holes were 0.7 eV too high on average, and Al₂O₃'s and HfO₂'s on silicon 0.9 to 2.3 eV too high. Nine of the alloy channels weren't compared, SiGe among them. The channel's gap, which the barrier for electrons subtracts, is unchecked, as are the density, the permittivity and the bonds.", "properties": {}}, "caveats": ["The potential feels no long-range field, and it sets where the ions near the interface end up, and so the interface's dipole. Melting eight pairs again in r²SCAN moved their mean barriers by up to 0.7 eV, and the standard errors leave that out.", "A stack has a gap if r²SCAN gives it over 0.3 eV at its one k-point. The others are averaged in, and the mean is unsound if they are the majority.", "By our own rule, a cell is partly crystallised if its cations' strongest Bragg peak is over half a perfect crystal's. Glassy ones have 0.15 to 0.4 of it, and some lie between.", "The hybrid's gaps of these glasses can miss those of real films by about 2 eV either way. Silica's is 9.9 eV against a measured 8.9 (Afanas'ev and Stesmans, 2000)."], "against_photoemission": "This very pair wasn't compared. In the check's SiO₂ on Si, the insulator's conduction edge over the channel's valence edge is 0.11 eV below the median of 3 series of measurements (whose values span 0.2 eV), and the barrier for holes is 1.13 eV above the median of 5 series of measurements (whose values span 0.5 eV). This design may miss by another amount.", "percent_of_stacks_with_a_gap": 20.0, "channel_gap_ev": 1.117, "values": {"electron_barrier_ev": null, "hole_barrier_ev": null, "insulator_gap_ev": 7.092, "density_g_cm3": 2.867, "optical_permittivity": 2.352}, "standard_errors_of_sampling": {"electron_barrier_ev": 0.171, "hole_barrier_ev": 0.191, "insulator_gap_ev": 0.119, "density_g_cm3": 0.043, "optical_permittivity": 0.02}, "standard_deviation_between_stacks_ev": 0.518, "with_the_glass_edges_from": {"r2scan": {"electron_barrier_ev": null, "hole_barrier_ev": null}, "hse06": {"electron_barrier_ev": null, "hole_barrier_ev": null}, "dielectric_dependent_pbe0_at_rest": {"electron_barrier_ev": null, "hole_barrier_ev": null}}, "partly_crystallised_but_counted_with_the_rest": {"stacks": "0 of 10", "cells_of_the_glass": "0 of 6"}, "definitions": "The barrier for holes is the channel's valence edge less the insulator's, and that for electrons is the insulator's conduction edge less the channel's. By our own rule, the glass's valence edge passes over one filled level for every 20 anions, which in oxides usually puts it 0.2 to 0.7 eV under the highest, and with nitrogen can put it further. Its conduction edge passes over up to as many empty levels that are spread over fewer than ten atoms.", "notes_on_the_results": {"why_null": "Most of this design's stacks have no gap, so charge can cross their interfaces and pin the line-up. The mean barriers are left null, as are those of each stack with no gap."}, "run_times": ["r²SCAN and HSE06 on the channel's crystal in our DFT code (8 atoms): 26 s on 16 vCPUs (Intel Xeon).", "melt, quench and vibrations of the glass with PET-MAD, 6 runs (116 atoms): 4,463 to 4,695 s each on 4 vCPUs (AMD EPYC).", "r²SCAN relaxation of the glass in our DFT code, 6 runs (116 atoms): 132 to 743 s each on 16 vCPUs (AMD EPYC, Intel Xeon).", "levels of the glass in our DFT code, once with HSE06 and twice with dielectric-dependent PBE0, 6 runs (116 atoms): 223 to 407 s each on 16 vCPUs (AMD EPYC).", "melt and quench of the insulator on the channel with PET-MAD, 10 runs (220 atoms): 550 to 1,349 s each on 16 vCPUs (AMD EPYC, Intel Xeon).", "r²SCAN relaxation of the stack in our DFT code, 10 runs (220 atoms): 84 to 249 s each on 16 vCPUs (AMD EPYC, Intel Xeon)."]}